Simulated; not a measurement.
{"formula": "CuAlO2", "space_group": "R-3m", "property": "electronic permittivity and Born charges", "method": {"name": "HSE06 perturbation theory, with the ions held, on the structure from r²SCAN", "program": "dft", "known_error": "In our tests of HSE06 on 19 crystals without moments, the electronic permittivity was typically 2% from the measured one, and at worst 35% too low."}, "notes": ["The indices and the reflectance, at normal incidence, hold well below the gap and above the vibrations, and the polarisability is by Clausius and Mossotti's relation. A single permittivity is a mean over directions, and the single index and the reflectance follow from the mean electronic permittivity. The principal indices are listed lowest first, and the birefringence is their spread.", "Tensors have x along a and y in the plane of a and b, and a Born tensor is that of the atom at its site's listed position, with a row for each direction of the field.", "The structure's stability wasn't tested in HSE06.", "The remaining notes are on the crystal's structure and ground state.", "r²SCAN puts Cu's and Ag's filled d levels too high, so such a compound's gap is typically 0.8 to 1.5 eV too narrow, and can close."], "values": {"electronic_permittivity": 4.58, "refractive_index": 2.14, "principal_refractive_indices": [1.961, 2.224, 2.224], "birefringence": 0.263, "reflectance_below_the_gap": 0.132, "electronic_polarisability_Å3_per_formula_unit": 5.14, "electronic_permittivity_tensor": [[4.95, 0, 0], [0, 4.95, 0], [0, 0, 3.85]], "born_charges_e": [{"site": "Cu", "mean": 1.04, "tensor": [[0.82, 0, 0], [0, 0.82, 0], [0, 0, 1.47]]}, {"site": "Al", "mean": 3.01, "tensor": [[3.09, 0, 0], [0, 3.09, 0], [0, 0, 2.85]]}, {"site": "O", "mean": -2.03, "tensor": [[-1.96, 0, 0], [0, -1.96, 0], [0, 0, -2.16]]}]}, "structure": {"cell": {"a": 2.845, "c": 16.943}, "sites": [["Cu", "3a", 0, 0, 0], ["Al", "3b", 0, 0, 0.5], ["O", "6c", 0, 0, 0.1098]], "relaxed_in": "r²SCAN", "starting_structure": "a calculated one from the Materials Project"}, "measured": ["The measured electronic permittivity is 3.6, along c (quoted by Ferrer-Roca et al., Physical Review B, 2024).", "The measured electronic permittivity is 5.1, in the basal plane, from optical interference measurements, on a single crystal (Pellicer-Porres et al., Semiconductor Science and Technology, 2008)."], "ground_state": {"method": "r²SCAN", "program": "dft", "energy_above_hull_meV_per_atom": 0, "magnetic_order": "none"}, "run_times": {"this_property": ["HSE06 single point (4 atoms, 108 k-points): 5 s on 16 vCPUs (Intel Xeon).", "HSE06 DFPT permittivity and Born charges with their ground state (4 atoms, 108 k-points, 1,176-point k-mesh for the field's response in a reduced basis, 5×5×5 k-mesh for the exact exchange in that response): 3.1 min on 16 vCPUs (AMD EPYC).", "Together these used 51 vCPU-minutes."]}}